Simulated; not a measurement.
{"formula": "Gd2Hf2O5S2", "space_group": "I4/mmm", "property": "magnetic ground state among collinear orders", "method": {"name": "r²SCAN", "program": "dft", "known_error": "On compounds whose moments are Gd's in our tests, it told rightly whether a magnet has a net moment or is an antiferromagnet in 74 of 88, and gave a net moment to 14 of the 68 antiferromagnets. Its competing phases and elements may have used any of our builds. Put on one zero, their energies agreed within 0.13 meV per atom in nine of ten, but about one magnetic run in fifty ended in another state."}, "notes": ["The moments are spins alone, and a site's is that within a sphere whose radius is about 0.4 of its atom's shortest bond.", "The values with spin–orbit coupling rest on a further run, with no atom moved and the spins started along c. All the others leave it out.", "The gap in r²SCAN is typically 20 to 30% too narrow, by our tests."], "caution": "Some of these results are doubtful; see the notes after them.", "structure": {"cell": {"a": 3.935, "c": 23.741}, "sites": [["Gd", "4e", 0, 0, 0.3282], ["Hf", "4e", 0, 0, 0.0817], ["O", "2a", 0, 0, 0], ["O", "8g", 0, 0.5, 0.106], ["S", "4e", 0, 0, 0.2066]], "relaxed_in": "r²SCAN", "starting_structure": "a calculated one, made by putting other elements into a structure from the Materials Project or the Crystallography Open Database and relaxing it with the learned potential PET-OMat"}, "values": {"magnetic_order": "antiferromagnetic", "kind_of_order_is_decided_in_this_method": true, "net_moment_μB_per_formula_unit": 0.0, "site_moments_μB": {"Gd": [6.93, -6.93]}, "with_spin_orbit": {"sizes_of_spin_moments_μB": {"Gd": 6.9}}, "without_it_on_the_same_k_points": {"sizes_of_spin_moments_μB": {"Gd": 6.93}}, "list_of_orders": [{"order": "the ground state's order (spins opposed in half of the Gd–Gd pairs at 3.94 Å, half at 4.64 Å, all at 5.56 Å and none at 8.16 Å)", "energy_meV_per_magnetic_atom": -1.6}, {"order": "spins opposed in half of the Gd–Gd pairs at 3.94 Å, half at 4.64 Å, all at 5.56 Å and all at 8.16 Å", "energy_meV_per_magnetic_atom": -1.6}, {"order": "spins opposed in all of the Gd–Gd pairs at 3.94 Å, half at 4.64 Å, none at 5.56 Å and all at 8.16 Å", "energy_meV_per_magnetic_atom": -0.6}, {"order": "spins opposed in all of the Gd–Gd pairs at 3.94 Å, half at 4.64 Å, none at 5.56 Å and none at 8.16 Å", "energy_meV_per_magnetic_atom": -0.6}, {"order": "parallel spins", "energy_meV_per_magnetic_atom": 0}]}, "ground_state": {"method": "r²SCAN", "program": "dft", "energy_above_hull_meV_per_atom": 8}, "notes_on_the_results": {"notes": ["By their coarse meshes of k-points, the list's energies can be several meV off.", "Spins are opposed in half of the Gd–Gd pairs at 3.94 Å and in half at 4.64 Å. The spins form (101) layers 1.3 to 2.5 Å apart, two up and two down. The pairs that S bridges at over 140° are Gd–S–Gd at 5.56 Å (147°), all opposed.", "This is the lowest state found from eight collinear starts. The list's distances and energies, per Gd, are from rougher runs with fewer k-points, on the structure relaxed from parallel spins. With the full k-points, and relaxed only where that promised a gain, this state lies 1.6 meV per Gd below parallel spins. Relaxing this order promised next to no gain, so its structure is the one to which the parallel start relaxed. The list leaves out further states, from 0.0 up."]}}